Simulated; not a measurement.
{"formula": "LiGd4AuO8", "space_group": "Cmmm", "property": "Mössbauer parameters", "of": {"nucleus": "197Au"}, "method": {"name": "r²SCAN", "program": "dft", "known_error": "Those of linear gold(I) were 11 to 38% too small, and those of square-planar gold(III) up to 1.9 mm/s off, most of all where the measured one is near zero. These runs use the DFT code's usual PAW data, as the ground state did."}, "notes": ["The hyperfine field rests on the calculated magnetic order, leaves out its orbital and dipolar parts, which can be as large, and isn't given as a value. It has hardly been tested at this nucleus, and may be several times off.", "Spin–orbit coupling is left out, which can move the gradients at and beside Gd and Au. In our tests it moved some heavy elements' by next to nothing, and Bi's in Bi₂Se₃ by over half.", "The gradients are those of the magnetic state, whose order, uneven filling of the orbitals or slight distortion can give a site a gradient or an asymmetry that the structure's symmetry forbids.", "The line was fitted to shifts from −1.47 to +2.45 mm/s, so one outside that range may be further off.", "The remaining notes are on the crystal's structure and ground state.", "The gap in r²SCAN is typically 20 to 30% too narrow, by our tests.", "r²SCAN can choose the wrong magnetic order, or give one to a crystal that really has none."], "values": {"sites": {"Au": {"isomer_shift_mm_per_s": null, "quadrupole_splitting_mm_per_s": 2.89, "Vzz_1e21_V_per_m2": 27.2, "asymmetry": 0.0, "Vzz_axis": "along b", "contact_hyperfine_field_T": null}}}, "structure": {"cell": {"a": 5.569, "b": 11.803, "c": 5.569}, "sites": [["Li", "2a", 0, 0, 0], ["Gd", "4i", 0, 0.3492, 0], ["Gd", "4j", 0, 0.1512, 0.5], ["Au", "2c", 0.5, 0, 0.5], ["O", "8m", 0.25, 0.25, 0.2496], ["O", "8o", 0.2479, 0, 0.2479]], "relaxed_in": "r²SCAN", "starting_structure": "a guess, made by putting other elements into another crystal's structure, and relaxing or resizing it with learned potentials"}, "ground_state": {"method": "r²SCAN", "program": "dft", "energy_above_hull_meV_per_atom": 15, "magnetic_order": "antiferromagnetic"}, "notes_on_the_results": {"notes": ["The parameters are for atoms at rest. Velocities are for the γ ray of 77.3 keV. The splitting has the sign of eQVzz, for the ground level's tabulated quadrupole moment Q of +547 mb (Stone, IAEA, INDC(NDS)-0833, 2021).", "At Au the isomer shift comes out as +2.49 mm/s.", "At Au the calculation gives a contact hyperfine field of zero.", "By Löwdin's projections in the DFT code, Au's d orbitals hold 8.99 electrons, and dxy + dx²−y² − (dxz + dyz)/2 − dz² is −0.62, with z along the axis of Vzz. These counts move charge from anions to cations, so they compare only between sites with like neighbours, and to about 0.03 electron. A positive imbalance makes Vzz more positive, but uneven p orbitals, which aren't counted, often outweigh it.", "The isomer shift is against a source in Pt, from the density at the nucleus by a straight line that is fitted to the measured shifts of 12 sites. It misses those by nearly a fifth of their range, so the shift isn't given as a value."]}, "run_times": {"this_property": ["r²SCAN single point with electric field gradients (14 atoms, 200 k-points, spin-polarised): 90 s on 4 vCPUs (Intel Xeon).", "r²SCAN single point (14 atoms, 200 k-points, spin-polarised): 59 s on 16 vCPUs (Intel Xeon).", "Together these used 22 vCPU-minutes."]}}